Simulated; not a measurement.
{"formula": "K2NaAlBi2", "space_group": "Ibam", "property": "effective masses", "method": {"name": "r²SCAN+rVV10 without spin–orbit coupling or phonons, as the bare bands' conductivity masses, averaged over each edge's carriers at 300 K", "program": "The DFT code and BoltzTraP2 26.3.1", "known_error": "In our tests on two lead chalcogenides, of whose gaps spin–orbit coupling takes much, masses without it were about four times the measured ones or more."}, "notes": ["A carrier's mass is the harmonic mean over directions.", "The distance to the next band is the least at one k-point, among the states within 0.1 eV of the edge.", "The remaining notes are on the crystal's structure and ground state.", "The ground state's two gaps alone don't show whether spin–orbit coupling has inverted the bands.", "Without spin–orbit coupling, the gap in r²SCAN+rVV10 of a compound of Pb, Bi or Po can be far wider than the real one, as it is in PbTe and Bi₂Te₃.", "With spin–orbit coupling a gap in r²SCAN+rVV10 is usually too narrow, unless the bands are inverted, so it needn't be nearer the real one than the gap without."], "caution": "Some of these results are doubtful; see the notes after them.", "values": {"electron_mass_mₑ": 0.12, "electron_masses_by_direction_mₑ": {"along c": 0.11, "along a": 0.12, "along b": 0.13}, "electron_density_of_states_mass_mₑ": 0.11, "effective_density_of_conduction_states_at_300_K_per_cm3": 9.1e+17, "conduction_bottom_at": "Γ", "distance_to_the_next_conduction_band_eV": 0.55, "hole_mass_mₑ": 1.5, "hole_masses_by_direction_mₑ": {"along c": 0.83, "along a": 1.5, "along b": 13}, "hole_density_of_states_mass_mₑ": 4.7, "effective_density_of_valence_states_at_300_K_per_cm3": 2.5e+20, "valence_top_at": "Γ", "distance_to_the_next_valence_band_eV": 0.0}, "structure": {"cell": {"a": 7.134, "b": 16.021, "c": 7.059}, "sites": [["K", "8j", 0.2341, 0.1699, 0], ["Na", "4a", 0, 0, 0.25], ["Al", "4b", 0.5, 0, 0.25], ["Bi", "8j", 0.2089, 0.3978, 0]], "relaxed_in": "r²SCAN+rVV10", "starting_structure": "a calculated one from the Open Quantum Materials Database"}, "ground_state": {"method": "r²SCAN+rVV10", "program": "dft", "energy_above_hull_meV_per_atom": 0, "magnetic_order": "none"}, "notes_on_the_results": {"notes": ["Spin–orbit coupling, which is left out, takes much of HSE06's gap, so the real masses may be far from these, and even several times lighter.", "Spin–orbit coupling may invert these bands, which would make these masses false."]}, "run_times": {"this_property": ["r²SCAN+rVV10 single point with band energies, 6 runs (12 atoms, 32 k-points): from 7 s (bands at 30 k-points) to 25 s (bands at 320 k-points) on 16 vCPUs, summing to 93 s.", "r²SCAN+rVV10 single point with band energies (12 atoms, 32 k-points, bands at 1 k-point): 11 s on 4 vCPUs (Intel Xeon).", "BoltzTraP2, band interpolation and Boltzmann transport (12 atoms, 6 bands, 690 irreducible k-points): 14 s on 4 vCPUs (AMD EPYC).", "Together these used 26 vCPU-minutes."]}}